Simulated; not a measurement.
{"formula": "Sr3LaMn2W2O12", "space_group": "P1", "property": "a calculation that gave no result", "of": {"calculation": "a switching path"}, "method": {"name": "a switching path, for the crystal as relaxed in r²SCAN+U (U = 1.7 eV on Mn and 3 eV on W)", "program": "The DFT code for the ground state"}, "notes": ["The remaining notes are on the crystal's structure and ground state.", "The gap in r²SCAN+U may be too narrow, but a U on Mo or W can also open a gap in a crystal that is really a metal.", "The magnetic orders were compared without spin–orbit coupling, which is strong on W, and can change which is lowest.", "r²SCAN+U can choose the wrong magnetic order, or give one to a crystal that really has none."], "caution": "The crystal's structure or ground state is in some doubt; see the notes after the results.", "structure": {"cell": {"a": 5.673, "b": 5.705, "c": 8.063, "alpha": 90.16, "beta": 89.86, "gamma": 90.68}, "sites": [["Sr", "1a", 0, 0, 0], ["Sr", "1a", 0.0194, 0.0764, 0.4974], ["Sr", "1a", 0.5084, 0.5668, 0.4946], ["La", "1a", 0.5083, 0.5009, 0.006], ["Mn", "1a", 0.0082, 0.5382, 0.7461], ["Mn", "1a", 0.5085, 0.0341, 0.2504], ["W", "1a", 0.0109, 0.5376, 0.2497], ["W", "1a", 0.5071, 0.0374, 0.7474], ["O", "1a", 0.0924, 0.5533, 0.0033], ["O", "1a", 0.2006, 0.8121, 0.2829], ["O", "1a", 0.2348, 0.8446, 0.7152], ["O", "1a", 0.2915, 0.3341, 0.2784], ["O", "1a", 0.3196, 0.3123, 0.7162], ["O", "1a", 0.4392, 0.0584, 0.9839], ["O", "1a", 0.5809, 0.0219, 0.5167], ["O", "1a", 0.6951, 0.7625, 0.7918], ["O", "1a", 0.7208, 0.7372, 0.2055], ["O", "1a", 0.7765, 0.2385, 0.7888], ["O", "1a", 0.8055, 0.2738, 0.204], ["O", "1a", 0.9426, 0.5202, 0.4909]], "relaxed_in": "r²SCAN+U (U = 1.7 eV on Mn and 3 eV on W)", "starting_structure": "a calculated one from the Materials Project"}, "ground_state": {"method": "r²SCAN+U", "program": "dft", "energy_above_hull_meV_per_atom": 12, "magnetic_order": "antiferromagnetic"}, "notes_on_the_results": {"notes": ["The polarisation would be the change from a reference, a non-polar structure halfway to the reversed crystal, and each one that DFT was given couldn't be relaxed, or changed too far as it relaxed. The search found only far references, which take a large shear, or a shift of over 1.2 Å for some atom or 0.56 Å as a root mean square. A real crystal may well not switch by so long a route. Of three far references that were found, DFT was given only the nearest two.", "The remaining notes are on the crystal's structure and ground state.", "The lowest calculated mixture of competing phases rests on the fitted energy of W, with which that metal's compounds are usually off by 0.1 eV for each of its atoms, and seldom by over 0.3. Alloys and other metal-rich compounds of W are left out in r²SCAN+U, and one of them might lower the mixture."]}, "run_times": {"this_calculation": ["The learned potential PET-OMat, screening of polarisation-switching paths (40 atoms, 3 paths): 33 s on 4 vCPUs (Intel Xeon).", "r²SCAN+U relaxation, 4 runs (40 atoms, spin-polarised): from 40 s (36 k-points, 4 steps) to 2.4 min (16 k-points, 24 steps) on 16 vCPUs, summing to 7.0 min.", "r²SCAN+U single point, 2 runs (40 atoms, 72 k-points, spin-polarised): 48 to 51 s each on 16 vCPUs (AMD EPYC).", "Together these used 2.4 vCPU-hours."]}}